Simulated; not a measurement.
{"formula": "Tl3SmSb2Se6", "space_group": "C2/m", "property": "Bader charges", "method": {"name": "r²SCAN+rVV10, with Bader's analysis of the density", "program": "our DFT code", "known_error": "In our tests on ten compounds of lanthanides with 4f in the core, our DFT code's charge on the lanthanide was 0.03 to 0.08 e higher than VASP's, and no other element's differed by more."}, "notes": ["A Bader charge is not an oxidation state: in a salt it's usually smaller, and in an alloy it also counts how the atoms share the space.", "Our own script averages the atoms' charges, and gives any maximum of the density on a bond between two like atoms of a non-metal or metalloid to those atoms.", "The values leave out spin–orbit coupling.", "The remaining notes are on the crystal's structure and ground state.", "Sm is calculated as trivalent, with its 4f electrons held in the core, so their moment and levels are left out. Its PAW file is pslibrary's, regenerated with an added f projector that was set by agreement with VASP.", "Sm's empty 4f level may really lie below the conduction band, and narrow the gap.", "Without spin–orbit coupling, a narrow gap in r²SCAN+rVV10 of a compound of Sb, Te, Hg or Tl can be too wide as well as too narrow.", "With spin–orbit coupling a gap in r²SCAN+rVV10 is usually too narrow, so it needn't be nearer the real one than the gap without.", "The ground state's values with spin–orbit coupling are our DFT code's without it, plus the changes that VASP finds in r²SCAN, since our DFT code can't add it with our PAW files that hold 4f electrons in the core."], "caution": "The crystal's structure or ground state is in some doubt; see the notes after the results.", "values": {"mean_charges_e": {"Tl": 0.55, "Sm": 1.84, "Sb": 1.05, "Se": -0.93}, "mean_basin_volumes_Å3": {"Tl": 30.4, "Sm": 18.9, "Sb": 22.3, "Se": 31.7}}, "structure": {"cell": {"a": 7.254, "b": 12.558, "c": 7.942, "beta": 107.7}, "sites": [["Tl", "2a", 0, 0, 0], ["Tl", "4g", 0, 0.3362, 0], ["Sm", "2d", 0, 0.5, 0.5], ["Sb", "4h", 0, 0.1665, 0.5], ["Se", "4i", 0.2315, 0, 0.7084], ["Se", "8j", 0.2397, 0.3314, 0.7123]], "relaxed_in": "r²SCAN+rVV10", "starting_structure": "a calculated one from the Alexandria database"}, "ground_state": {"method": "r²SCAN+rVV10", "program": "our DFT code", "energy_above_hull_meV_per_atom": 6, "magnetic_order_without_4f_moments": "none"}, "notes_on_the_results": {"notes": ["The remaining notes are on the crystal's structure and ground state.", "The ground state's band edges weren't searched for again with spin–orbit coupling, so its gap with that may be too wide."]}, "run_times": {"this_property": ["Our DFT code, r²SCAN+rVV10 single point with Bader charges (12 atoms, 5×5×5 k-mesh): 20 s on 16 vCPUs (Intel Xeon)."]}}